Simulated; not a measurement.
{"formula": "Ag3PO4", "space_group": "Pmn2_1", "property": "phonon spectrum", "method": {"name": "harmonic phonons by finite displacements in r²SCAN", "program": "The DFT code for the forces and phonopy 4.13 for the interpolation, with our own scripts for the force constants and sums", "known_error": "In our tests of r²SCAN on insulators without moments, the highest optical frequency at Γ, without any longitudinal shift, was typically 1.3% from the measured one (91 crystals) and the entropy at 298 K 1.2% (62), with nine in ten within about 6 and 4%, but one soft polar mode was 30% too low."}, "notes": ["The force constants are from frozen waves at 8 distinct wavevectors, on a superlattice that is at least 10 Å across.", "The LO–TO splitting is from Born charges and ε∞ found by perturbation theory with r²SCAN.", "The optical frequencies at Γ are without the shift of the longitudinal modes.", "The sums over the modes are given whether or not the crystal survives to each temperature, and leave out anharmonicity and thermal expansion.", "An instability between the calculated wavevectors could be missed, as could a weak one to a uniform strain.", "The Debye temperature is that of a Debye spectrum with the same mean frequency, and can lie far from the usual one, which rests on the sound waves.", "Wavevectors q are in the reciprocal axes of the conventional cell.", "The remaining notes are on the crystal's structure and ground state.", "r²SCAN puts Cu's and Ag's filled d levels too high, so such a compound's gap is typically 0.8 to 1.5 eV too narrow, and can close."], "caution": "Some of these results are doubtful; see the notes after them.", "values": {"has_imaginary_modes": false, "highest_frequency_cm-1": 1064, "optical_frequencies_at_gamma_cm-1": [16, 39, 41, 43, 52, 57, 69, 70, 77, 79, 86, 88, 91, 93, 95, 142, 173, 179, 192, 200, 210, 231, 231, 234, 239, 251, 251, 405, 411, 422, 423, 526, 528, 537, 542, 544, 553, 923, 928, 949, 957, 974, 977, 981, 997], "highest_longitudinal_frequency_at_gamma_cm-1": 1062, "frequencies_at_zone_boundary_cm-1": {"q = (1/2, 0, 0)": [16, 16, 43, 43, 51, 51, 60, 60, 64, 64, 68, 68, 80, 80, 102, 102, 112, 112, 162, 162, 172, 172, 180, 180, 228, 228, 244, 244, 258, 258, 414, 414, 420, 420, 526, 526, 544, 544, 553, 553, 925, 925, 961, 961, 984, 984, 1007, 1007], "q = (0, 1/2, 0)": [24, 30, 33, 37, 39, 45, 47, 54, 55, 65, 68, 72, 75, 82, 87, 92, 106, 108, 158, 159, 175, 177, 220, 221, 223, 237, 240, 244, 245, 260, 413, 413, 418, 422, 527, 533, 536, 543, 547, 551, 924, 925, 954, 968, 970, 972, 979, 1064], "q = (1/2, 1/2, 0)": [27, 27, 32, 32, 43, 43, 53, 53, 70, 70, 74, 74, 83, 83, 95, 95, 114, 114, 154, 154, 170, 170, 207, 207, 222, 222, 228, 228, 258, 258, 414, 414, 424, 424, 528, 528, 544, 544, 549, 549, 924, 924, 957, 957, 970, 970, 1024, 1024], "q = (0, 0, 1/2)": [28, 28, 37, 37, 49, 49, 50, 50, 59, 59, 64, 64, 85, 85, 98, 98, 101, 101, 176, 176, 181, 181, 208, 208, 223, 223, 232, 232, 241, 241, 420, 420, 421, 421, 528, 528, 546, 546, 550, 550, 924, 924, 960, 960, 978, 978, 1007, 1007], "q = (1/2, 1/2, 1/2)": [32, 32, 40, 40, 46, 46, 56, 56, 63, 63, 74, 74, 86, 86, 95, 95, 120, 120, 159, 159, 180, 180, 203, 203, 213, 213, 223, 223, 238, 238, 419, 419, 433, 433, 527, 527, 541, 541, 553, 553, 923, 923, 969, 969, 985, 985, 997, 997], "q = (1/2, 0, 1/2)": [37, 37, 41, 41, 47, 47, 57, 57, 67, 67, 72, 72, 86, 86, 101, 101, 105, 105, 153, 153, 179, 179, 203, 203, 216, 216, 223, 223, 245, 245, 421, 421, 427, 427, 526, 526, 540, 540, 557, 557, 924, 924, 958, 958, 979, 979, 1010, 1010], "q = (0, 1/2, 1/2)": [37, 37, 38, 38, 49, 49, 50, 50, 58, 58, 62, 62, 78, 78, 85, 85, 116, 116, 180, 180, 180, 180, 214, 214, 219, 219, 231, 231, 236, 236, 423, 423, 424, 424, 527, 527, 544, 544, 548, 548, 923, 923, 960, 960, 981, 981, 1008, 1008]}, "dispersion_cm-1": {"(ζ, 0, 0)": {"ζ = 0": [0, 0, 0, 16, 39, 41, 43, 52, 57, 69, 70, 78, 79, 86, 91, 91, 93, 95, 142, 179, 192, 200, 203, 210, 231, 231, 239, 240, 251, 261, 405, 411, 422, 423, 525, 528, 542, 544, 551, 553, 923, 927, 957, 974, 977, 981, 997, 1016], "ζ = 1/4*": [8, 21, 25, 39, 46, 46, 54, 57, 65, 68, 69, 73, 75, 83, 89, 89, 103, 106, 149, 170, 181, 185, 198, 205, 227, 227, 236, 253, 254, 256, 407, 415, 421, 422, 526, 527, 543, 544, 552, 553, 924, 927, 958, 968, 977, 989, 997, 1014], "ζ = 1/2": [16, 16, 43, 43, 51, 51, 60, 60, 64, 64, 68, 68, 80, 80, 102, 102, 112, 112, 162, 162, 172, 172, 180, 180, 228, 228, 244, 244, 258, 258, 414, 414, 420, 420, 526, 526, 544, 544, 553, 553, 925, 925, 961, 961, 984, 984, 1007, 1007]}, "(0, ζ, 0)": {"ζ = 0": [0, 0, 0, 16, 39, 41, 43, 52, 57, 69, 70, 77, 79, 86, 88, 92, 95, 98, 142, 173, 181, 200, 210, 216, 231, 234, 239, 251, 251, 251, 405, 411, 422, 423, 528, 534, 537, 542, 546, 553, 923, 927, 949, 957, 974, 977, 983, 1062], "ζ = 1/4*": [15, 26, 28, 34, 40, 48, 51, 55, 57, 60, 64, 74, 80, 80, 82, 86, 100, 112, 146, 171, 174, 197, 208, 219, 222, 238, 240, 247, 248, 256, 408, 412, 420, 423, 528, 534, 537, 543, 546, 552, 924, 926, 951, 961, 975, 976, 979, 1063], "ζ = 1/2": [24, 30, 33, 37, 39, 45, 47, 54, 55, 65, 68, 72, 75, 82, 87, 92, 106, 108, 158, 159, 175, 177, 220, 221, 223, 237, 240, 244, 245, 260, 413, 413, 418, 422, 527, 533, 536, 543, 547, 551, 924, 925, 954, 968, 970, 972, 979, 1064]}, "(0, 0, ζ)": {"ζ = 0": [0, 0, 0, 16, 39, 41, 43, 52, 57, 69, 73, 77, 79, 86, 88, 91, 93, 96, 173, 179, 192, 196, 201, 210, 231, 231, 234, 242, 251, 251, 405, 411, 422, 423, 525, 532, 537, 544, 553, 555, 923, 928, 949, 968, 977, 981, 997, 1018], "ζ = 1/4*": [11, 17, 26, 39, 47, 48, 50, 51, 57, 63, 63, 71, 82, 88, 91, 92, 96, 98, 174, 175, 185, 201, 202, 208, 226, 229, 230, 237, 243, 245, 411, 415, 422, 423, 526, 530, 540, 545, 551, 554, 923, 926, 952, 971, 971, 984, 997, 1015], "ζ = 1/2": [28, 28, 37, 37, 49, 49, 50, 50, 59, 59, 64, 64, 85, 85, 98, 98, 101, 101, 176, 176, 181, 181, 208, 208, 223, 223, 232, 232, 241, 241, 420, 420, 421, 421, 528, 528, 546, 546, 550, 550, 924, 924, 960, 960, 978, 978, 1007, 1007]}}, "density_of_states": {"bin_width_cm-1": 100, "percent_of_modes": [33, 13, 16, 0, 8, 12, 0, 0, 0, 14, 3]}, "mean_frequency_cm-1": 340, "mean_frequency_by_element_cm-1": {"Ag": 79, "P": 604, "O": 470}, "debye_temperature_of_the_mean_frequency_K": 653, "widest_gap_cm-1": 366, "branch_groups": [{"branches": 18, "range_cm-1": [0, 120], "kinetic_energy_percent": {"Ag": 91}}, {"branches": 12, "range_cm-1": [142, 261], "kinetic_energy_percent": {"O": 73, "Ag": 14, "P": 13}}, {"branches": 4, "range_cm-1": [405, 433], "kinetic_energy_percent": {"O": 99}}, {"branches": 6, "range_cm-1": [522, 557], "kinetic_energy_percent": {"O": 75, "P": 24}}, {"branches": 2, "range_cm-1": [923, 928], "kinetic_energy_percent": {"O": 99}}, {"branches": 6, "range_cm-1": [949, 1064], "kinetic_energy_percent": {"O": 58, "P": 42}}], "zero_point_energy_meV_per_atom": 63.3, "vibrational_free_energy_meV_per_atom": {"50 K": 62, "100 K": 57, "200 K": 39, "298 K": 12, "600 K": -106, "1000 K": -318}, "vibrational_entropy_J_per_K_mol_atoms": {"50 K": 6.0, "100 K": 12.7, "200 K": 22.6, "298 K": 29.8, "600 K": 44.5, "1000 K": 56.5}, "isochoric_heat_capacity_J_per_K_mol_atoms": {"50 K": 7.6, "100 K": 12.0, "200 K": 16.6, "298 K": 19.2, "600 K": 22.8, "1000 K": 24.1}, "isochoric_specific_heat_at_298_K_J_per_g_K": 0.366, "mean_on_site_force_constant_N_per_m": {"Ag": 58, "P": 896, "O": 294}, "rms_displacement_along_one_axis_at_298_K_Å": null, "rms_displacement_along_one_axis_at_0_K_Å": null, "rms_displacement_by_axis_at_298_K_Å": null}, "measured": ["Measured on Ag3PO4 (P-43n): heat capacity 37.5 cal/(mol K) (293 to 325 K, mean over temperature range).", "Measured on Ag3PO4 (cubic, P-43n): standard entropy 258 J/(mol K) (298 K).", "Measured on Ag3PO4 (cubic, P-43n): standard entropy 258 J/(mol K), or 32.2 J/(K·mol of atoms) (298 K)."], "structure": {"cell": {"a": 6.976, "b": 5.809, "c": 5.454}, "sites": [["Ag", "2a", 0, 0.1972, 0], ["Ag", "4b", 0.2304, 0.615, 0.0356], ["P", "2a", 0, 0.8699, 0.5082], ["O", "2a", 0, 0.1296, 0.5685], ["O", "2a", 0, 0.8379, 0.2267], ["O", "4b", 0.1802, 0.7562, 0.6219]], "relaxed_in": "r²SCAN", "starting_structure": "a calculated one from the Alexandria database"}, "ground_state": {"method": "r²SCAN", "program": "dft", "energy_above_hull_meV_per_atom": 24, "magnetic_order": "none"}, "notes_on_the_results": {"notes": ["No mode is imaginary at the wavevectors that were calculated. Between them the interpolation dips to 11i cm⁻¹ in a few modes, which is probably its own error.", "The zone's boundary is listed only where a wave doubles the cell. The softest mode there has 81% of its kinetic energy on Ag and 13% on O, and moves the atoms mostly along c. Ag moves furthest.", "The displacements are unsettled and may be far off, and the sums at 50 to 200 K are less sure than the rest, since they rest on the longest waves, which the interpolation makes too soft.", "The dispersion's lines are in the reciprocal axes of the conventional cell, and run from Γ up to the wave that doubles the primitive cell. A point with * is interpolated, which is least sure for the lowest branches, and can make a real mode imaginary. At ζ = 0 the longitudinal modes have their shift for that direction. Here the interpolation may well make the lowest modes too soft.", "The remaining notes are on the crystal's structure and ground state.", "The crystal lies 24 meV per atom above another structure of this formula, one built by analogy with a form of Ag₃VO₄, in space group C2/c.", "Another structure of this formula, a measured one (COD 1007043) in space group P-43n, lies 12 meV per atom below the crystal."]}, "run_times": {"this_property": ["r²SCAN single point (16 atoms, 256 k-points): 68 s on 4 vCPUs (Intel Xeon).", "r²SCAN single point, 118 runs: from 11 s (16 atoms, 256 k-points) to 2.6 min (32 atoms, 128 k-points) on 16 vCPUs, summing to 1.7 h.", "r²SCAN DFPT permittivity and Born charges with their ground state (16 atoms, 96 k-points, further k-points of its own for the field's response): 64 s on 16 vCPUs (AMD EPYC).", "phonopy, phonon spectrum and thermal properties from given force constants (16 atoms): 3 s on 4 vCPUs (AMD EPYC).", "phonopy, phonon density of states from given force constants (16 atoms): 2 s on 4 vCPUs (AMD EPYC).", "phonopy, phonon dispersion from given force constants (16 atoms): 1 s on 4 vCPUs (AMD EPYC).", "Together these used 27 vCPU-hours."]}}